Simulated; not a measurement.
{"material": "amorphous P₉Se₉₁", "nominal_atomic_percent": {"P": 9.0, "Se": 91.0}, "how_its_cells_were_made": "A learned potential (a NEP) cooled 6 melts of about 100 atoms (starting temperature 1200 K) at 0.7 K/ps, under 0.3 GPa, and another, PET-MAD, annealed them. VASP, in r²SCAN+rVV10 without spin, then relaxed each glass's atoms and volume at 0 K. The melts were cooled under a load, which was chosen to bring six trial glasses near their measured densities. So fast a quench leaves more disorder than a real glass has, and the composition may really crystallise or unmix.", "cell": "Number 3 of 6. One cell's values scatter about the glass's.", "atoms_in_the_cell": {"P": 10, "Se": 93}, "structure": {"method": "A learned potential's quench, last relaxed in r²SCAN+rVV10 by our DFT code.", "cubic_cell_side_angstrom": 14.554, "positions_angstrom": {"P": [[13.84, 8.93, 8.83], [10.99, 4.47, 8.99], [8.64, 1.58, 5.24], [8.81, 11.7, 14.05], [8.1, 13.4, 7.11], [1.8, 4.57, 11.06], [2.5, 8.72, 9.07], [3.71, 5.79, 8.12], [11.28, 13.28, 1.7], [4.72, 6.29, 4.76]], "Se": [[9.31, 5.94, 8.38], [5.86, 6.68, 10.38], [1.53, 1.42, 3.94], [5.24, 4.48, 1.94], [3.1, 10.86, 4.91], [3.18, 5.65, 12.54], [13.11, 11.04, 9.38], [7.09, 0.41, 8.41], [4.68, 4.05, 4.22], [10.46, 7.5, 7.11], [9.87, 14.49, 6.24], [7.12, 3.09, 1.77], [12.9, 14.37, 2.83], [4.98, 14.39, 11.38], [9.69, 0.18, 0.97], [6.49, 1.32, 0.3], [10.16, 2.49, 3.75], [4.7, 0.17, 1.23], [13.82, 11.74, 5.58], [1.6, 6.29, 14.18], [6.51, 9.84, 5.67], [8.72, 9.71, 4.84], [6.5, 6.13, 6.23], [12.49, 7.49, 2.79], [12.17, 9.33, 1.37], [1.0, 13.65, 13.18], [14.49, 12.21, 0.08], [1.41, 13.59, 7.11], [12.07, 13.69, 10.99], [14.39, 1.66, 9.21], [12.18, 0.84, 9.28], [14.17, 12.42, 3.4], [10.1, 4.34, 14.48], [0.73, 8.82, 10.62], [12.63, 9.67, 5.63], [11.42, 7.99, 11.14], [12.11, 12.27, 14.36], [9.94, 6.39, 1.07], [6.37, 8.21, 7.35], [7.48, 3.54, 9.98], [1.58, 9.34, 1.98], [3.47, 10.74, 8.87], [11.63, 3.31, 7.15], [4.66, 8.46, 11.41], [2.46, 9.62, 14.3], [9.79, 2.78, 9.92], [3.45, 13.13, 4.17], [1.74, 12.26, 11.3], [6.09, 9.59, 14.47], [14.04, 8.22, 4.41], [1.35, 3.74, 4.19], [10.95, 10.15, 11.79], [7.04, 5.06, 13.44], [6.84, 13.08, 5.27], [3.49, 3.04, 10.91], [8.72, 9.93, 12.62], [11.12, 11.17, 8.03], [1.6, 5.41, 8.91], [7.71, 10.94, 1.54], [7.74, 6.52, 11.82], [10.19, 12.06, 3.05], [1.06, 9.3, 7.37], [6.61, 13.3, 10.14], [3.11, 2.24, 8.73], [2.93, 6.64, 6.1], [10.13, 4.73, 4.45], [5.37, 10.41, 10.36], [13.56, 8.78, 14.07], [12.53, 6.98, 13.08], [13.35, 4.87, 6.52], [4.11, 11.17, 14.36], [12.66, 5.26, 9.99], [5.47, 7.69, 0.89], [3.07, 1.83, 0.57], [7.09, 0.52, 3.95], [0.25, 1.07, 6.97], [2.88, 14.03, 10.33], [13.71, 3.39, 13.75], [3.64, 13.89, 6.37], [9.94, 14.13, 11.8], [9.7, 9.4, 8.43], [6.94, 2.95, 12.11], [8.34, 8.91, 2.7], [13.62, 4.36, 4.25], [7.79, 2.95, 6.57], [10.52, 1.11, 13.54], [3.63, 9.43, 3.18], [12.03, 3.31, 0.84], [6.94, 12.73, 13.65], [4.58, 3.68, 7.58], [8.64, 5.77, 2.97], [1.23, 0.93, 1.62], [0.92, 4.24, 0.5]]}}, "density": {"method": "The volume that VASP's r²SCAN+rVV10 gave after the learned potential's quench.", "known_error": "It was about 4% under the measured density in 32 chalcogenide glasses and films.", "g_per_cm3": 4.12}, "thermal_conductivity": {"method": "Calculated by the harmonic theory of Allen and Feldman, in r²SCAN+rVV10 without spin, by our plane-wave PAW DFT code. That relaxed the cell's atoms again at its volume, to 0.003 eV/Å, and found its force constants by perturbation theory, at 300 eV and Γ. They were interpolated to 4×4×4 wavevectors, with the long-ranged forces of the Born charges. A mode's diffusivity sums its couplings to the others by the heat flux, and we gave that sum's delta function a Gaussian's standard deviation of 0.35 meV, which is four spacings of the lower half of the modes. The modes have Bose–Einstein statistics, and the structure is frozen at every temperature. Anharmonicity, the long free paths of sound waves, any electrons' heat and a film's interfaces are left out.", "known_error": "It usually reads low, and it failed its check on changes. For about 35 chalcogenide glasses and films at room temperature, it gave a median of about 0.75 of the measured value, and 0.6 to 1.15 for eight in ten. Most bulk selenides read about 0.7, as did Ge₂Sb₂Te₅, the best-measured film, while one laboratory's films and two Te-rich glasses mostly read high. It followed the changes among bulk Ge–Ga–Se glasses, but among like tellurides it did worse than assuming none. Other temperatures are unchecked, and many such glasses soften or crystallise below 600 K.", "at_300_k_w_per_m_k": 0.137, "along_x_y_and_z_at_300_k_w_per_m_k": [0.138, 0.129, 0.142], "by_temperature_w_per_m_k": {"100 K": 0.128, "150 K": 0.133, "200 K": 0.135, "250 K": 0.136, "300 K": 0.137, "400 K": 0.137, "500 K": 0.137, "600 K": 0.138}}, "dielectric_response": {"method": "Perturbation theory in r²SCAN+rVV10 by our DFT code, on one shifted k-point, with the ions' part from the harmonic modes at Γ. One soft mode can dominate that part in a cell.", "known_error": "These weren't checked against measurements, and defect levels in a quenched cell's gap can inflate them. In 99 chalcogenide cells the electronic constant was a median 6% above that of a method in VASP, and the static one 9%.", "electronic_dielectric_constant": 7.9, "static_dielectric_constant": 9.87, "mean_born_charges_e": {"P": 1.62, "Se": -0.17}}, "run_times": ["r²SCAN+rVV10 relaxation, perturbation theory with a field and Allen–Feldman sums in our DFT code (103 atoms): 1,453 s on 16 vCPUs (AMD EPYC)."]}